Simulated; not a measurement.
{"property": "binding energies and charge levels of a defect pair", "host": "bulk hexagonal BN", "formula": "BN", "space_group": "P6_3/mmc", "defect": "Be on a site of B next to a vacancy of B", "symbol": "Be_B–v_B", "method": "The defects' values and the gaps are calculated by DFT, and not measured. The main ones are the hybrid HSE06's, with PBE0's and r²SCAN's beside them where those were obtained. The program is the DFT code (and for some runs version 0.2.0), a plane-wave PAW code, at 420 eV, with one mean-value k-point in each supercell. In every functional the cell is held at the measured lattice, and the host's sites and the distances between them are r²SCAN's. At each charge r²SCAN relaxed many starts in the small cell (sites, bonds made or broken, spins and random moves), and the best of those in the main cell. HSE06 then relaxed the best few at the charges that might be stable, with further starts where a carrier might settle on one atom. PBE0, whose gap is wider, relaxed HSE06's lowest states again. Charged cells have Kumagai and Oba's correction (Phys. Rev. B 89, 195205), by our own code, with the static permittivity. Band edges are the perfect crystal's in the same functional, a hybrid's from a coarse mesh plus r²SCAN's change to a fine one, and they aren't shifted to the measured gap. As a check of the size, r²SCAN's lowest structures were relaxed again in the large cell. There is no spin–orbit coupling, dispersion term or vibrational energy. Each run's spin is collinear and fixed. Open shells with no net spin were tried only on dangling bonds in a covalent crystal, or where some moments had turned over by themselves. Holes on separate anions were mostly tried only with parallel spins, so their net spin is undecided.", "known_error": "Against 60 measured levels of pairs, most of them in Si and none a deep one in an oxide, this method's HSE06 missed by 0.09 eV on average and by at most 0.42, so close levels or spins may be in the wrong order, and 14 of the 60 came out metastable or at or beyond a band's edge. Against 18 measured binding energies HSE06 missed by 0.21 eV on average and by at most 0.74, nearly always binding too strongly. Other functionals' values weren't checked against measurements. Levels in wide-gap oxides and nitrides are probably less sure, since they move with the share of exact exchange. The large cell moved about 95% of r²SCAN's levels and bindings by 0.09 eV or less, though it tends to move a layered host's further. Searching 61 defects again, with three times the random moves, found a lower state in HSE06 for 5 of them, by 0.2 to 0.5 eV, and at 7 of 183 stable charges.", "definitions": "The two parts are nearest neighbours of their kinds of site, and an interstitial lies beside its partner or on an atom beside it. A binding energy is the separate parts' energy less the pair's, so it's positive where they attract. At a fixed charge the parts share it in the cheapest way that their counted states allow, which may leave a hole (h⁺) or an electron (e⁻) to the crystal. At a given Fermi level each has its own stable charge, and electrons come and go at that level. A neutral defect is the lowest of its neutral state and its charged ones with their carriers given to the crystal, at the band's edge or self-trapped. Each charge has the lowest sites, shape and spin that were found for it, so a level may join states on unlike sites. Levels are thermodynamic. Stable charges, structures and unlabelled values are HSE06's. A level at or just beyond an edge is of a localised state, and may lie inside the real gap, above all where HSE06's is too narrow. Another functional's values are for the same charges, from its own valence band, and may lie outside its own gap. They're left out where no such state was obtained in it, or its lowest isn't counted. A state isn't counted if a carrier has over 30% of its weight spread on the far half of the atoms, so shallow, hydrogen-like levels are missing, and such a donor or acceptor shows as charged across the gap. Nor is one in which the host breaks down at an extreme charge, by joining its anions with more holes than the parts bring or by further atoms leaving their sites, though most that have a milder charge's shape do count, as do most pairs with v_O at +2. Such states weren't searched in full. A state's energy is its cell's less the perfect cell's, with its electrons exchanged at the valence band's top and no reservoir for its atoms. Its nearest atoms are in Å from its middle. An atom's moment is the spin in its share of the cell, which can be a neighbour's dangling bond's. A small v is a vacancy.", "notes_with_values_in_HSE06_unless_they_name_another_method": ["Some of these results are doubtful; see the notes after them."], "band_gap_eV": {"HSE06": 5.55, "PBE0": 6.3, "r2SCAN": 4.79}, "binding_energies": {"at_fixed_charge": [{"reaction": "Be_B(0) + v_B(0) → Be_B–v_B(0)", "binding_eV": {"HSE06": 2.35, "PBE0": 2.37, "r2SCAN": 1.87, "r2SCAN_in_the_large_cell": 1.7}}, {"reaction": "Be_B(-1) + v_B(0) → Be_B–v_B(-1)", "binding_eV": {"HSE06": 1.19, "PBE0": 1.19, "r2SCAN": 1.02, "r2SCAN_in_the_large_cell": 0.98}}, {"reaction": "Be_B(-1) + v_B(-1) → Be_B–v_B(-2)", "binding_eV": {"HSE06": -0.33, "PBE0": -0.32, "r2SCAN": -0.59, "r2SCAN_in_the_large_cell": -0.59}}, {"reaction": "Be_B(-1) + v_B(-2) → Be_B–v_B(-3)", "binding_eV": {"HSE06": -0.98, "PBE0": -0.99, "r2SCAN": -1.03, "r2SCAN_in_the_large_cell": -0.97}}, {"reaction": "Be_B(-1) + v_B(-3) → Be_B–v_B(-4)", "binding_eV": {"HSE06": -1.49, "PBE0": -1.49, "r2SCAN": -1.49, "r2SCAN_in_the_large_cell": -1.41}}], "by_fermi_level_in_HSE06": [{"fermi_level": "the valence band's top", "reaction": "Be_B(0) + v_B(0) → Be_B–v_B(0)", "binding_eV": {"HSE06": 2.35}}, {"fermi_level": "mid-gap", "reaction": "Be_B(-1) + v_B(-1) → Be_B–v_B(-1) + e⁻", "binding_eV": {"HSE06": 0.02}}, {"fermi_level": "the conduction band's bottom", "reaction": "Be_B(-1) + v_B(-3) → Be_B–v_B(-4)", "binding_eV": {"HSE06": -1.49}}], "between_neutral_defects_in_HSE06": {"binding_eV": {"HSE06": 2.35}, "with_their_carriers_in_the_crystal": []}}, "stable_charges_in_HSE06": [0, -1, -2, -3, -4], "charge_transition_levels": [{"transition": "(0/-1)", "above_valence_band_eV": {"HSE06": 1.84, "PBE0": 2.22, "r2SCAN": 1.3, "r2SCAN_in_the_large_cell": 1.27}, "below_conduction_band_in_HSE06_eV": 3.71}, {"transition": "(-1/-2)", "above_valence_band_eV": {"HSE06": 3.12, "PBE0": 3.5, "r2SCAN": 2.67, "r2SCAN_in_the_large_cell": 2.67}, "below_conduction_band_in_HSE06_eV": 2.43}, {"transition": "(-2/-3)", "above_valence_band_eV": {"HSE06": 4.54, "PBE0": 4.92, "r2SCAN": 3.84, "r2SCAN_in_the_large_cell": 3.76}, "below_conduction_band_in_HSE06_eV": 1.01}, {"transition": "(-3/-4)", "above_valence_band_eV": {"HSE06": 5.18, "PBE0": 5.56, "r2SCAN": 4.78, "r2SCAN_in_the_large_cell": 4.66}, "below_conduction_band_in_HSE06_eV": 0.37}], "parts_alone": {"Be_B": {"stable_charges_in_HSE06": [0, -1], "charge_transition_levels": [{"transition": "(0/-1)", "above_valence_band_eV": {"HSE06": 0.69, "PBE0": 1.04, "r2SCAN": 0.45, "r2SCAN_in_the_large_cell": 0.55}, "below_conduction_band_in_HSE06_eV": 4.87}]}, "v_B": {"stable_charges_in_HSE06": [0, -1, -2, -3], "charge_transition_levels": [{"transition": "(0/-1)", "above_valence_band_eV": {"HSE06": 1.6, "PBE0": 1.99, "r2SCAN": 1.06, "r2SCAN_in_the_large_cell": 1.1}, "below_conduction_band_in_HSE06_eV": 3.95}, {"transition": "(-1/-2)", "above_valence_band_eV": {"HSE06": 3.88, "PBE0": 4.26, "r2SCAN": 3.41, "r2SCAN_in_the_large_cell": 3.39}, "below_conduction_band_in_HSE06_eV": 1.67}, {"transition": "(-2/-3)", "above_valence_band_eV": {"HSE06": 4.68, "PBE0": 5.05, "r2SCAN": 4.32, "r2SCAN_in_the_large_cell": 4.21}, "below_conduction_band_in_HSE06_eV": 0.87}]}}, "states": [{"method": "HSE06", "charge": 1, "stable_for_fermi_levels_eV": null, "net_spin_μB": 3, "structure": "One Be lies on a 3-fold site of B, with 3 N at 1.57 to 1.96 Å. Of the host's other atoms, these have drawn together: N–N from 2.50 to 1.41 Å. Its largest moments, in μB, are 1.08 on N, 0.60 on N, 0.34 on N and 0.25 on N.", "energy_eV": {"HSE06": 231.148}, "of_which_Kumagai_Oba_correction_eV": 0.246}, {"method": "HSE06", "charge": 0, "stable_for_fermi_levels_eV": [0.0, 1.84], "net_spin_μB": 2, "structure": "One Be lies on a 3-fold site of B, with 3 N at 1.54 to 1.98 Å. Of the host's other atoms, these have drawn together: N–N from 2.50 to 1.42 Å. Its largest moments, in μB, are 0.80 on N, 0.59 on N and 0.24 on N.", "energy_eV": {"HSE06": 231.139}, "of_which_Kumagai_Oba_correction_eV": 0, "nearest_atoms": ["Be 0.00 0.00 0.00", "N -1.22 -0.94 0.01", "N 1.39 -0.80 0.00", "N -0.15 1.98 -0.01", "N -2.57 1.09 0.35", "N -0.78 3.24 0.00"], "next_state_found": {"method": "HSE06", "higher_by_eV": {"HSE06": 0.21}, "net_spin_μB": 2, "structure": "One Be lies on a 3-fold site of B, with 2 N at 1.52 to 1.59 Å. Of the host's other atoms, these have drawn together: N–N from 2.50 to 1.42 Å. Its largest moments, in μB, are 0.80 on N, 0.61 on N and 0.23 on N."}}, {"method": "HSE06", "charge": -1, "stable_for_fermi_levels_eV": [1.84, 3.12], "net_spin_μB": 1, "structure": "One Be lies 0.35 Å from a 3-fold site of B, with 3 N at 1.58 to 1.75 Å. A 3-fold site of B is empty, 2.15 Å from the Be. Of the host's other atoms, these have drawn together: N–N from 2.50 to 1.59 Å. Its largest moments, in μB, are 0.81 on N.", "energy_eV": {"HSE06": 232.982}, "of_which_Kumagai_Oba_correction_eV": 0.402, "nearest_atoms": ["Be -0.53 -0.94 -0.01", "N -0.48 0.82 -0.02", "N 0.27 2.22 -0.01", "N 0.66 -1.97 0.02", "N -1.93 -1.84 -0.01", "N 2.02 0.04 0.40"], "next_state_found": {"method": "HSE06", "higher_by_eV": {"HSE06": 0.18}, "net_spin_μB": 1, "structure": "One Be lies 0.30 Å from a 3-fold site of B, with 3 N at 1.57 to 1.76 Å. Of the host's other atoms, these have drawn together: N–N from 2.50 to 1.60 Å. Its largest moments, in μB, are 0.81 on N."}}, {"method": "HSE06", "charge": -2, "stable_for_fermi_levels_eV": [3.12, 4.54], "net_spin_μB": 0, "structure": "One N lies between the sites, with 3 B at 1.42 to 1.61 Å. One Be lies 0.40 Å from a 3-fold site of B, with 3 N at 1.59 to 1.74 Å. A 3-fold site of B is empty, 2.07 Å from the N and 2.13 Å from the Be. A 3-fold site of N is empty, 1.11 Å from the N and 2.56 Å from the Be. The two empty sites are 1.45 Å apart. Those two atoms are 2.89 Å apart. Of the host's other atoms, these have drawn together: N–N from 2.50 to 1.58 Å.", "energy_eV": {"HSE06": 236.101}, "of_which_Kumagai_Oba_correction_eV": 1.439, "nearest_atoms": ["N 1.09 -0.04 0.76", "Be -1.48 -0.98 -0.17", "N -1.49 0.75 -0.33", "N -0.73 2.13 -0.29", "B 2.10 0.74 0.14", "B 0.96 -1.37 0.21", "N -0.28 -2.02 0.02", "B 0.84 0.13 2.34", "N -2.89 -1.90 -0.30"], "next_state_found": {"method": "HSE06", "higher_by_eV": {"HSE06": 0.09}, "net_spin_μB": 0, "structure": "One N lies between the sites, with 3 B at 1.42 to 1.61 Å. One Be lies 0.35 Å from a 3-fold site of B, with 3 N at 1.58 to 1.72 Å. A 3-fold site of B is empty, 2.05 Å from the N and 2.18 Å from the Be. A 3-fold site of N is empty, 1.10 Å from the N and 2.62 Å from the Be. The two empty sites are 1.45 Å apart. Those two atoms are 2.93 Å apart. Of the host's other atoms, these have drawn together: N–N from 2.50 to 1.59 Å."}}, {"method": "HSE06", "charge": -3, "stable_for_fermi_levels_eV": [4.54, 5.18], "net_spin_μB": 1, "structure": "One N lies between the sites, with 3 B at 1.43 to 1.60 Å. One Be lies on a 3-fold site of B, with 3 N at 1.58 to 1.64 Å. A 3-fold site of B is empty, 1.99 Å from the N and 2.42 Å from the Be. A 3-fold site of N is empty, 1.01 Å from the N and 2.80 Å from the Be. The two empty sites are 1.45 Å apart. Those two atoms are 3.16 Å apart. Of the host's other atoms, these have drawn together: B–N from 3.33 to 1.62 Å. Its largest moments, in μB, are 0.61 on N and 0.26 on N.", "energy_eV": {"HSE06": 240.64}, "of_which_Kumagai_Oba_correction_eV": 3.041, "nearest_atoms": ["N 0.52 -0.98 -0.77", "Be 0.23 1.95 0.39", "B 0.34 -2.28 -0.19", "N -2.27 -0.81 0.33", "B 1.60 -0.19 -0.23", "N 1.58 1.22 -0.03", "B 0.27 -0.85 -2.35", "N 0.25 3.55 0.24", "N -1.12 1.43 1.15", "B -1.04 1.32 2.77"], "next_state_found": {"method": "HSE06", "higher_by_eV": {"HSE06": 0.33}, "net_spin_μB": 1, "structure": "One N lies between the sites, with 2 B at 1.38 to 1.51 Å and 1 Be at 1.59 Å. One Be lies 0.44 Å from a 3-fold site of B, with 3 N at 1.59 to 1.60 Å. A 3-fold site of N is empty, 1.21 Å from the N and 1.47 Å from the Be. A 3-fold site of B is empty, 2.08 Å from the N and 2.51 Å from the Be. The two empty sites are 1.45 Å apart. Those two atoms are 1.59 Å apart. Its largest moments, in μB, are 0.47 on N and 0.41 on N."}}, {"method": "HSE06", "charge": -4, "stable_for_fermi_levels_eV": [5.18, 5.55], "net_spin_μB": 0, "structure": "One Be lies on a 3-fold site of B, with 3 N at 1.60 to 1.61 Å. A 3-fold site of B is empty, 2.40 Å from the Be. Of the host's other atoms, these have drawn together: N–B from 3.33 to 1.64 Å, B–N from 3.33 to 1.62 Å and B–N from 3.33 to 1.52 Å.", "energy_eV": {"HSE06": 245.823}, "of_which_Kumagai_Oba_correction_eV": 5.34, "nearest_atoms": ["Be -1.19 0.01 0.11", "N -0.08 -0.88 0.84", "N -1.24 1.57 -0.27", "N -2.60 -0.73 -0.17", "N 2.65 -0.83 -0.99", "N 1.19 1.75 -1.05", "B -0.05 -0.77 2.36", "B 2.42 -0.75 -2.61", "B 1.17 1.44 -2.63"], "next_state_found": {"method": "HSE06", "higher_by_eV": {"HSE06": 0.05}, "net_spin_μB": 0, "structure": "One N lies between the sites, with 3 B at 1.43 to 1.59 Å. One N lies between the sites, with 2 B at 1.40 to 1.51 Å and 1 Be at 1.59 Å. One Be lies on a 3-fold site of B, with 3 N at 1.59 to 1.62 Å. A 3-fold site of B is empty, 2.00 Å from the N, 2.04 Å from the N and 2.45 Å from the Be. A 3-fold site of N is empty, 1.02 Å from the N, 3.00 Å from the N and 2.86 Å from the Be. A 3-fold site of N is empty, 2.93 Å from the N, 1.14 Å from the N and 1.39 Å from the Be."}}], "search": {"charges_tried": [-6, -5, -4, -3, -2, -1, 0, 1, 2], "r2SCAN_relaxations_in_the_small_cell": 474, "r2SCAN_relaxations_in_the_main_cell": 64, "HSE06_relaxations": 36}, "host_crystal": {"lattice": "measured (Wyckoff, Crystal Structures, volume 1, 1963), with the atoms relaxed in r²SCAN", "primitive_cell_Å": ["2.5040 0.0000 0.0000", "-1.2520 2.1685 0.0000", "0.0000 0.0000 6.6610"], "atoms_Å": ["B 0.0000 1.4457 1.6652", "B 1.2520 0.7228 4.9958", "N 0.0000 1.4457 4.9958", "N 1.2520 0.7228 1.6652"], "static_permittivity_in_r2SCAN_xx_yy_zz": [6.2, 6.2, 3.1], "supercells": {"small": {"atoms": 96, "nearest_image_Å": 10}, "main": {"atoms": 168, "nearest_image_Å": 12.8, "matrix": [[-2, 3, -1], [-2, 3, 1], [5, 3, -1]], "k_point": [0.23, 0.27, 0.25]}, "large": {"atoms": 344, "nearest_image_Å": 15.9}}}, "notes_on_the_results": {"notes_with_values_in_HSE06_unless_they_name_another_method": ["Be_B–v_B(0) is metastable: in r²SCAN the same atoms are 0.90 eV lower as another defect, which isn't counted and wasn't itself searched. There: One N lies on a 3-fold site of B, with 2 N at 1.38 to 1.40 Å. One Be lies on a 3-fold site of B, with 2 N at 1.57 Å. A 3-fold site of N is empty, 1.48 Å from the N and 1.26 Å from the Be. Those two atoms are 2.38 Å apart. Its largest moments, in μB, are 0.68 on N, 0.58 on B, 0.16 on Be and 0.14 on N.", "Be_B–v_B(0) has no site that counts as empty, since an atom has moved to within 1 Å of the vacancy's.", "Be_B–v_B(-3) has a charge correction of 3.0 eV, so its energy is less sure.", "Be_B–v_B(-4) has a charge correction of 5.3 eV, so its energy is less sure.", "Be_B–v_B(-4) fits a point charge poorly, so its correction may be off by 0.2 eV, by a rough estimate.", "In r²SCAN, at some Fermi levels, the atoms of Be_B–v_B are lower as another defect of charge +2, which isn't counted. There: One N lies on a 3-fold site of B, with 2 N at 1.31 to 1.33 Å. One Be lies between the sites, with 3 N at 1.56 to 1.87 Å. A 3-fold site of B is empty, 2.60 Å from the N and 1.09 Å from the Be. A 3-fold site of N is empty, 1.55 Å from the N and 2.01 Å from the Be. The two empty sites are 1.45 Å apart. Those two atoms are 3.00 Å apart.", "v_B(-3) has a charge correction of 3.1 eV, so its energy is less sure.", "In r²SCAN, at some Fermi levels, the atoms of v_B are lower as another defect of charge +1, which isn't counted. There: One N lies 0.32 Å from a 3-fold site of B, with 2 N at 1.31 Å. A 3-fold site of N is empty, 1.64 Å from the N. Of the host's other atoms, these have drawn together: B–B from 2.50 to 2.00 Å."]}, "run_times": ["search of many r²SCAN relaxations, four at a time, in the small cell, 14 runs (95 to 96 atoms): 454 to 1,992 s each on 16 vCPUs (AMD EPYC).", "r²SCAN relaxation, in the main cell, 65 runs: 36 to 193 s each on 8 vCPUs (AMD EPYC, Intel Xeon).", "HSE06 band edges, in the primitive cell (4 atoms): 6 s on 32 vCPUs (AMD EPYC).", "r²SCAN band edges, in the primitive cell, 2 runs (4 atoms): 7 s each on 32 vCPUs (AMD EPYC).", "HSE06 relaxation, in the main cell, 37 runs: 5 to 18 s each on one H100.", "r²SCAN relaxation, in the large cell, 7 runs: 4 to 8 s each on one H100.", "PBE0 relaxation, in the main cell, 7 runs: 4 to 9 s each on one H100.", "PBE0 band edges, in the primitive cell (4 atoms): 7 s on 32 vCPUs (AMD EPYC)."]}